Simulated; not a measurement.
{"formula": "Ba4NiO6", "space_group": "R-3c", "property": "phonon spectrum", "method": {"name": "harmonic phonons by finite displacements in r²SCAN+U", "program": "The DFT code for the forces and phonopy 4.13 for the interpolation, with our own scripts for the force constants and sums", "known_error": "In our tests of r²SCAN on insulators without moments, the highest optical frequency at Γ, without any longitudinal shift, was typically 1.3% from the measured one (91 crystals) and the entropy at 298 K 1.2% (62), with nine in ten within about 6 and 4%, but one soft polar mode was 30% too low."}, "notes": ["The force constants are from frozen waves at 4 distinct wavevectors, on a superlattice that is at least 14 Å across.", "The LO–TO splitting is from Born charges and ε∞ found by perturbation theory with r²SCAN+U.", "The optical frequencies at Γ are without the shift of the longitudinal modes.", "The sums over the modes are given whether or not the crystal survives to each temperature, and leave out anharmonicity and thermal expansion.", "An instability between the calculated wavevectors could be missed, as could a weak one to a uniform strain.", "The Debye temperature is that of a Debye spectrum with the same mean frequency, and can lie far from the usual one, which rests on the sound waves.", "The dispersion's lines are in the reciprocal axes of the conventional cell, and run from Γ up to the wave that doubles the primitive cell. A point with * is interpolated, which is least sure for the lowest branches, and can make a real mode imaginary. At ζ = 0 the longitudinal modes have their shift for that direction.", "Wavevectors q are in the reciprocal axes of the conventional cell.", "The remaining notes are on the crystal's structure and ground state.", "In a compound of low-spin Fe, Co or Ni without moments, the gap in r²SCAN+U can be too wide as well as too narrow."], "structure": {"cell": {"a": 10.082, "c": 12.657}, "sites": [["Ba", "6a", 0, 0, 0.25], ["Ba", "18e", 0.3706, 0, 0.25], ["Ni", "6b", 0, 0, 0], ["O", "36f", 0.0187, 0.1688, 0.4105]], "relaxed_in": "r²SCAN+U (U = 2.4 eV on Ni)", "starting_structure": "a guess, made by putting other elements into another crystal's structure, and relaxing or resizing it with learned potentials"}, "values": {"has_imaginary_modes": false, "highest_frequency_cm-1": 507, "optical_frequencies_at_gamma_cm-1": [52, 52, 80, 80, 80, 80, 82, 82, 93, 102, 102, 104, 118, 121, 121, 121, 124, 124, 143, 143, 157, 157, 175, 176, 176, 187, 201, 210, 226, 259, 259, 279, 279, 297, 312, 318, 318, 334, 334, 337, 339, 339, 352, 352, 354, 354, 362, 362, 373, 373, 382, 384, 414, 419, 419, 422, 422, 450, 451, 464, 464, 476, 487], "highest_longitudinal_frequency_at_gamma_cm-1": 505, "frequencies_at_zone_boundary_cm-1": {"q = (0, 1/2, 1)": [43, 58, 68, 69, 71, 71, 74, 79, 80, 81, 92, 97, 100, 103, 104, 104, 113, 115, 118, 128, 131, 134, 151, 158, 165, 167, 168, 197, 211, 214, 215, 232, 253, 266, 269, 287, 307, 309, 317, 335, 338, 339, 346, 347, 347, 350, 351, 352, 357, 360, 364, 368, 373, 377, 404, 416, 420, 426, 433, 434, 447, 456, 458, 471, 490, 501], "q = (1/2, 0, 1/2)": [44, 44, 55, 55, 75, 75, 84, 84, 88, 88, 94, 94, 96, 96, 106, 106, 114, 114, 123, 123, 136, 136, 143, 143, 163, 163, 177, 177, 214, 214, 236, 236, 268, 268, 271, 271, 307, 307, 325, 325, 333, 333, 345, 345, 350, 350, 352, 352, 357, 357, 366, 366, 394, 394, 394, 394, 410, 410, 441, 441, 456, 456, 472, 472, 490, 490], "q = (0, 0, 3/2)": [68, 68, 68, 68, 79, 79, 79, 79, 80, 80, 89, 89, 96, 96, 96, 96, 120, 120, 124, 124, 124, 124, 159, 159, 184, 184, 184, 184, 206, 206, 218, 218, 267, 267, 267, 267, 311, 311, 336, 336, 336, 336, 346, 346, 346, 346, 352, 352, 352, 352, 373, 373, 386, 386, 386, 386, 402, 402, 457, 457, 465, 465, 465, 465, 489, 489]}, "dispersion_cm-1": {"(ζ, 0, 0)": {"ζ = 0": [0, 0, 0, 52, 52, 80, 80, 80, 80, 82, 82, 93, 102, 104, 104, 118, 121, 121, 121, 124, 124, 143, 143, 157, 175, 176, 176, 187, 201, 210, 226, 244, 259, 259, 279, 279, 297, 312, 318, 319, 334, 337, 339, 339, 347, 352, 352, 354, 354, 362, 362, 373, 373, 382, 384, 414, 419, 422, 422, 450, 451, 463, 464, 476, 487, 494], "ζ = 3/4*": [50, 57, 62, 63, 74, 78, 78, 79, 81, 84, 91, 92, 93, 97, 107, 111, 112, 115, 122, 126, 128, 130, 150, 160, 168, 175, 177, 198, 208, 211, 212, 230, 256, 264, 271, 281, 307, 310, 319, 330, 339, 340, 342, 344, 348, 348, 351, 353, 358, 361, 362, 373, 380, 384, 393, 396, 422, 427, 434, 448, 453, 458, 460, 469, 485, 501], "ζ = 3/2": [43, 58, 68, 69, 71, 71, 74, 79, 80, 81, 92, 97, 100, 103, 104, 104, 113, 115, 118, 128, 131, 134, 151, 158, 165, 167, 168, 197, 211, 214, 215, 232, 253, 266, 269, 287, 307, 309, 317, 335, 338, 339, 346, 347, 347, 350, 351, 352, 357, 360, 364, 368, 373, 377, 404, 416, 420, 426, 433, 434, 447, 456, 458, 471, 490, 501]}, "(ζ, ζ, 0)": {"ζ = 0": [0, 0, 0, 52, 52, 80, 80, 80, 80, 82, 82, 93, 102, 104, 104, 118, 121, 121, 121, 124, 124, 143, 143, 157, 175, 176, 176, 187, 201, 210, 226, 244, 259, 259, 279, 279, 297, 312, 318, 319, 334, 337, 339, 339, 347, 352, 352, 354, 354, 362, 362, 373, 373, 382, 384, 414, 419, 422, 422, 450, 451, 463, 464, 476, 487, 494], "ζ = 1/3*": [40, 50, 55, 62, 73, 75, 80, 81, 82, 90, 91, 93, 95, 100, 109, 109, 111, 117, 119, 127, 130, 134, 139, 157, 162, 172, 181, 194, 213, 215, 223, 226, 256, 268, 269, 283, 307, 308, 317, 333, 336, 338, 342, 343, 344, 348, 352, 354, 357, 363, 363, 369, 375, 385, 403, 404, 419, 419, 431, 446, 448, 457, 462, 472, 491, 497], "ζ = 1/2": [43, 58, 68, 69, 71, 71, 74, 79, 80, 81, 92, 97, 100, 103, 104, 104, 113, 115, 118, 128, 131, 134, 151, 158, 165, 167, 168, 197, 211, 214, 215, 232, 253, 266, 269, 287, 307, 309, 317, 335, 338, 339, 346, 347, 347, 350, 351, 352, 357, 360, 364, 368, 373, 377, 404, 416, 420, 426, 433, 434, 447, 456, 458, 471, 490, 501]}, "(0, 0, ζ)": {"ζ = 0": [0, 0, 0, 52, 52, 80, 80, 80, 80, 82, 82, 94, 102, 102, 109, 118, 121, 121, 121, 124, 124, 143, 143, 157, 157, 175, 176, 176, 201, 210, 226, 259, 259, 279, 279, 282, 297, 312, 318, 318, 334, 334, 339, 339, 346, 352, 352, 354, 354, 362, 362, 373, 373, 382, 384, 419, 419, 422, 422, 450, 451, 464, 464, 476, 487, 505], "ζ = 3/4*": [42, 42, 65, 65, 71, 76, 76, 83, 83, 83, 85, 91, 91, 103, 106, 113, 119, 119, 125, 125, 131, 131, 146, 153, 167, 167, 187, 187, 202, 209, 213, 251, 258, 258, 277, 277, 304, 311, 321, 321, 337, 337, 345, 345, 349, 349, 355, 355, 355, 357, 357, 381, 381, 382, 399, 399, 421, 433, 440, 440, 443, 459, 470, 470, 471, 506], "ζ = 3/2": [68, 68, 68, 68, 79, 79, 79, 79, 80, 80, 89, 89, 96, 96, 96, 96, 120, 120, 124, 124, 124, 124, 159, 159, 184, 184, 184, 184, 206, 206, 218, 218, 267, 267, 267, 267, 311, 311, 336, 336, 336, 336, 346, 346, 346, 346, 352, 352, 352, 352, 373, 373, 386, 386, 386, 386, 402, 402, 457, 457, 465, 465, 465, 465, 489, 489]}}, "density_of_states": {"bin_width_cm-1": 40, "percent_of_modes": [1, 10, 17, 9, 6, 6, 6, 5, 17, 8, 6, 7, 3]}, "mean_frequency_cm-1": 251, "mean_frequency_by_element_cm-1": {"Ba": 106, "Ni": 301, "O": 339}, "debye_temperature_of_the_mean_frequency_K": 481, "widest_gap_cm-1": 10, "branch_groups": [{"branches": 36, "range_cm-1": [0, 287], "kinetic_energy_percent": {"Ba": 66, "O": 26}}, {"branches": 30, "range_cm-1": [297, 507], "kinetic_energy_percent": {"O": 89, "Ni": 11}}], "zero_point_energy_meV_per_atom": 46.7, "vibrational_free_energy_meV_per_atom": {"50 K": 46, "100 K": 43, "200 K": 29, "298 K": 5, "600 K": -107, "1000 K": -314}, "vibrational_entropy_J_per_K_mol_atoms": {"50 K": 2.9, "100 K": 8.6, "200 K": 19.0, "298 K": 27.0, "600 K": 43.1, "1000 K": 55.5}, "isochoric_heat_capacity_J_per_K_mol_atoms": {"50 K": 5.5, "100 K": 11.3, "200 K": 18.6, "298 K": 21.6, "600 K": 24.0, "1000 K": 24.6}, "isochoric_specific_heat_at_298_K_J_per_g_K": 0.337, "mean_on_site_force_constant_N_per_m": {"Ba": 111, "Ni": 370, "O": 116}, "rms_displacement_along_one_axis_at_298_K_Å": {"Ba": 0.09, "Ni": 0.067, "O": 0.092}, "rms_displacement_along_one_axis_at_0_K_Å": {"Ba": 0.037, "Ni": 0.036, "O": 0.06}, "rms_displacement_by_axis_at_298_K_Å": {"Ba": {"c": 0.089, "perpendicular to c": 0.09}, "Ni": {"c": 0.065, "perpendicular to c": 0.068}, "O": {"c": 0.091, "perpendicular to c": 0.092}}}, "ground_state": {"method": "r²SCAN+U", "program": "dft", "energy_above_hull_meV_per_atom": 57, "magnetic_order": "none"}, "notes_on_the_results": {"notes": ["The zone's boundary is listed only where a wave doubles the cell. The softest mode there has 94% of its kinetic energy on Ba. Ba moves furthest."]}, "run_times": {"this_property": ["r²SCAN+U single point (22 atoms, 128 k-points): 35 s on 4 vCPUs (AMD EPYC).", "r²SCAN+U single point, 56 runs: from 30 s (22 atoms, 128 k-points) to 92 s (44 atoms, 64 k-points) on 16 vCPUs (AMD EPYC), summing to 53 min.", "r²SCAN+U DFPT permittivity and Born charges with their ground state (22 atoms, 54 k-points, 96-point k-mesh for the field's response in a reduced basis): 3.4 min on 16 vCPUs (AMD EPYC).", "phonopy, phonon spectrum and thermal properties from given force constants (22 atoms): 4 s on 4 vCPUs (AMD EPYC).", "phonopy, phonon density of states from given force constants (22 atoms): 2 s on 4 vCPUs (AMD EPYC).", "phonopy, phonon dispersion from given force constants (22 atoms): 2 s on 4 vCPUs (AMD EPYC).", "Together these used 15 vCPU-hours."]}}